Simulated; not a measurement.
{"formula": "TiCoAl", "space_group": "P-62m", "property": "magnetic moments under pressure", "method": {"name": "r²SCAN, from cells of slightly less and more volume with the shape and atoms relaxed, at 0 K", "program": "dft", "known_error": "In our tests of r²SCAN on three strongly magnetic metals, the net moment's fall with pressure was within 12% of the measured one in two of them, but three times too small in YFe₂, and in 29 crystals whose d ln m/d ln V was 1 or more, another meta-GGA found no magnetic order in half, and typically differed by a factor of two in the rest."}, "notes": ["The remaining notes are on the crystal's structure and ground state.", "r²SCAN puts the magnetic metals Cr, Fe and Co too low in energy beside many of their compounds, so one that has been made can seem unstable, most of all where that element is among its competing phases.", "r²SCAN can give a metal moments that are too large, or that the real one lacks, and can choose the wrong order."], "caution": "The crystal's structure or ground state is in some doubt; see the notes after the results.", "values": {"log_moment_slope_with_log_volume": 4.34, "hydrostatic_bulk_modulus_GPa": 147}, "structure": {"cell": {"a": 6.904, "c": 2.978}, "sites": [["Ti", "3f", 0.3944, 0, 0], ["Co", "1a", 0, 0, 0], ["Co", "2d", "1/3", "2/3", 0.5], ["Al", "3g", 0.7298, 0, 0.5]], "relaxed_in": "r²SCAN", "starting_structure": "a calculated one from the Open Quantum Materials Database"}, "ground_state": {"method": "r²SCAN", "program": "dft", "energy_above_hull_meV_per_atom": 87, "magnetic_order": "ferrimagnetic", "kind_of_order_is_decided_in_this_method": false}, "notes_on_the_results": {"notes": ["With 2% less and more volume (steps of 0.02 in ln V), and the shape and atoms relaxed, in the same magnetic order, the pressure changes by +3.05 and −2.83 GPa, which is a bulk modulus of 147 GPa. Each 1% of volume changes a by 0.26% and c by 0.49%.", "The integral of the spin density's size, which is 0.37 μB per atom, changes by −9.13% when squeezed and by +8.25% when stretched, so d ln m/d ln V is 4.34. The net moment changes by −0.022 and +0.022 μB per formula unit.", "The remaining notes are on the crystal's structure and ground state.", "The magnetic order is undecided, since most of the net moment is that of Co spins, alone or in chains or layers, on which the other spins' couplings largely cancel, and no order was obtained that differs only in that these alternate."]}, "run_times": {"this_property": ["r²SCAN relaxation in a fixed cell, 5 runs (9 atoms, 833 k-points, spin-polarised): from 19 s (1 step) to 30 s (3 steps) on 16 vCPUs (AMD EPYC), summing to 2.0 min."]}}